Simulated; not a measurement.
{"formula": "VCo3", "space_group": "Pm-3m", "property": "magnetic ground state among collinear orders", "method": {"name": "r²SCAN", "program": "dft", "known_error": "On metals of V to Ni other than oxides and halides in our tests, it told rightly whether a magnet has a net moment or is an antiferromagnet in 82 of 96, made strong magnets' net moments 14% too large on average, and gave moments to 13 of 22 that have no magnetic order."}, "notes": ["The moments are spins alone, and a site's is that within a sphere whose radius is about 0.4 of its atom's shortest bond.", "Moments that are too large can reverse the polarisation's sign, as they do in iron.", "r²SCAN puts the magnetic metals Cr, Fe and Co too low in energy beside many of their compounds, so one that has been made can seem unstable, most of all where that element is among its competing phases.", "In our tests r²SCAN made most magnetic metals' net moments too large, a few by over half. A weak moment can be several times too large, and even a large one may not be real."], "caution": "Some of these results are doubtful; see the notes after them.", "values": {"magnetic_order": "ferrimagnetic", "kind_of_order_is_decided_in_this_method": true, "net_moment_μB_per_formula_unit": 1.84, "magnetisation_T": 0.5, "site_moments_μB": {"V": -1.11, "Co": 1.13}, "spin_polarisation_at_fermi_level_percent": -93, "list_of_orders": [{"order": "the ground state's order (spins opposed in all of the Co–V pairs at 2.48 Å and none of the Co–Co pairs at 2.48 Å)", "energy_meV_per_magnetic_atom": 0}, {"order": "spins opposed in 1/3 of the Co–Co pairs at 2.48 Å (no moment on V and 0.8 μB on Co)", "energy_meV_per_magnetic_atom": 48}, {"order": "spins opposed in 2/3 of the Co–Co pairs at 2.48 Å (no moment on V and 0.6 μB on Co)", "energy_meV_per_magnetic_atom": 52}]}, "structure": {"cell": {"a": 3.512}, "sites": [["V", "1a", 0, 0, 0], ["Co", "3c", 0, 0.5, 0.5]], "relaxed_in": "r²SCAN", "starting_structure": "a calculated one from the Open Quantum Materials Database"}, "ground_state": {"method": "r²SCAN", "program": "dft", "energy_above_hull_meV_per_atom": 42}, "notes_on_the_results": {"notes": ["By their coarse meshes of k-points, the list's energies can be several meV off.", "The polarisation is averaged over about 0.1 eV, and is negative since it favours the minority spin.", "Another structure of this formula, one from the Materials Project in space group P6_3/mmc, lies 7 meV per atom below the crystal.", "Spins are opposed in all of the Co–V pairs at 2.48 Å and in none of the Co–Co pairs at 3.51 Å.", "This is the lowest state found from ten collinear starts. The list's distances and energies, per V or Co atom, are from rougher runs with fewer k-points, on the structure relaxed from parallel spins. Some spins of a parallel start turned over by themselves, so there is no relaxed parallel state to compare with. The list leaves out the state without moments, which lies at +54."]}}